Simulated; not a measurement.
{"what": "the C 1s, Ti 2p, Hf 4f and O 1s XPS lines at a defect", "defect": "C in place of O", "place": "2.1 Å from the electrode's outer plane at interface 1", "stack": "amorphous HfO₂ and amorphous SiO₂ between TiN(001) electrodes with 1.7 more O per nm²", "series": ["XPS lines: Impurities in place of O at interface 1, in a stack of amorphous HfO₂ and amorphous SiO₂ between TiN(001) electrodes with 1.7 more O per nm², by the element"], "model": "The clean cell has 311 atoms and an area of 116 Å², with sides of 10.8 and 10.8 Å. It repeats the electrode and the oxide with no vacuum, so it's a shorted capacitor with two interfaces, whose outer planes of metal are 23.0 Å apart. The amorphous HfO₂ lies at interface 1 and reaches 12.2 Å from it, and the amorphous SiO₂ at interface 2. The electrode is 5 atomic planes of rock-salt TiN(001). It has r²SCAN's lattice. The oxide has 2 O atoms beyond its formula for each interface. So thin a glass lies partly in layers along the electrodes. The clean stack has fields of its own, which a charged defect feels: its bands fall towards the boundary between the oxides from both sides, by about 1.2 eV through the SiO₂. The learned potential PET-MAD melted the oxide and cooled it over 19 ps to its bulk's density, with springs that kept the electrode whole, the silica fully bonded and the layers from mixing. r²SCAN took the lowest of 3 such stacks, tried 56 local disturbances on it (none of the last round lowered it by over 0.06 eV), and relaxed its atoms and period. It is one model, and a real interface has many structures. A barrier comes from a straight line through the oxide's inner potentials, extended towards the metal, though in a glass they can bend. ", "method": "XPS binding energies by ΔSCF in VASP 6.6.1, with plane waves to 420 eV and PAW potentials, in the meta-GGA r²SCAN, the meta-GGA LAK and the GGA PBEsol, each self-consistent. A binding energy is the total energy with one core electron taken from one atom, less the ground state's, with the atoms held. The valence electrons relax about the hole. The hole is spherical and has no spin, and the other core electrons are frozen, so there are no multiplets, spin–orbit splittings, satellites or widths. The structures were relaxed beforehand in our DFT code's r²SCAN. The runs have the one k-point (¼, ¼, 0), 0.2 eV of Gaussian smearing and no spin. The electron goes to the Fermi level, so the cell stays neutral. The hole's periodic images are removed by this study's own model of a Gaussian charge between grounded plates, with the oxide's calculated optical permittivity. The metal's electrons screen the hole, partly on its own atom, whose gain is counted in the bands within about 1 eV of the Fermi level. Holes are made only in the metal and within about 5.5 Å of it, since in so small a cell a further one and its images can pull the oxide's conduction band down to the Fermi level. The defect has the lowest form that a search found near its site, from starts that were built by rule or proposed by learned potentials. It's named as it was built, and its bonds show what it became. Only a few of the added and near atoms have a hole. Most near ones were picked for a bond to an added atom or for the largest change of their potential in our DFT code, so they aren't typical. The Fermi level sets its charge. Its own images are removed by that model too, with the static permittivity and a charge that is fitted to the far atoms' levels. The PAW files are C, Hf_sv_GW, N, O, Si_GW and Ti_sv. Where mixing didn't settle, a run went on by direct minimisation, and any error from FEXCP is that first try's.", "known_errors": "Against measurements, this study's HSE06 values (r²SCAN's at metals) were off on average by 0.32 eV (28.4%) in 55 shifts of atoms at interfaces or defects (with the right sign in 50 of the 51 of 0.3 eV or more), 0.33 eV (12.1%) in 16 shifts between layers (with the right sign in 16 of the 16 of 0.3 eV or more) and 0.42 eV (42% of a typical shift of 1 eV) in 38 lines counted from another element's or from a metal's Fermi level. Our marks are 25% with nine right signs in ten for each of the first two groups, and 0.5 eV for the third. By those, the first misses. Without GeO₂'s values, whose miss led us to change Ge's PAW file, the first group was 0.29 eV (26.6%) off, and the first misses. 49 more measured values have no calculated one. A measured peak's assignment to a bonding is itself often inferred, and some were measured on another shell, as Ga's and Ge's 3d. Of the shifts in the first two groups, O's 12 were 0.50 eV (32.1%) off. As a test of the frozen core, HSE06's shifts between gas molecules were set against all-electron ΔSCF in PySCF: C 1s was, on average over 6 shifts, 0.09 eV (2%) off, mostly too large; Ti 2p was, in one shift, 0.29 eV (7%) too large; Hf 4f was, on average over 3 shifts, 0.29 eV (21%) too large; O 1s was, on average over 15 shifts, 0.02 eV (1%) off. The oxide's binding energies include this model's interface dipole, and are probably too high: against 18 measurements, such stacks' barriers for electrons in our DFT code's HSE06 were 0.8 eV off on average (25%) with oxidised interfaces and 1.3 eV (42%) with stoichiometric ones, mostly too low. In r²SCAN, in two stacks on Ru, a 4 × 4 mesh of k-points lowered the metal's line by 0.12 to 0.13 eV, which can be most of a metal atom's shift, and six of the oxide's by up to 0.06 eV (6% of a shift of 1 eV). In four stacks, twice the area moved eight of the oxide's lines by −0.07 to +0.12 eV. It raised most those whose hole draws part of an electron into the oxide, as happens where the barrier is low. ", "notes": ["With the defect, 7 bonds beyond the defect's own atoms have formed or broken, so the changes include a rearrangement of the stack.", "The clean stack has fields of its own, which a charged defect feels: its bands fall towards the boundary between the oxides from both sides, by about 1.2 eV through the SiO₂. ", "No value is given where the hole and its periodic images pull an empty level of the oxide down to the Fermi level, and so draw electrons from the metal, which sudden photoemission need not do. That is so in r²SCAN, LAK and PBEsol for Hf132 in the clean stack, Hf195 in the clean stack and Hf230 in the clean stack, and in PBEsol for Hf132 with the defect."], "conventions": "A shift is positive where the binding energy is higher, and counts from a layer's mean line in the clean stack: Ti 2p from that of the electrode and Hf 4f and O 1s from that of the amorphous HfO₂. A mean line is that of the layer's regular inner atoms, with their mean initial state and the mean screening of up to three of them. In the oxide they are those 3 to 5.5 Å from the metal, which screens them more than it would a thick film, and so unevenly that this zero is uncertain by a few tenths of an eV. A shift's initial-state part is that of the core's Kohn–Sham level in the ground state, and its final-state part is the rest, which comes from how the hole is screened. Each binding energy is calculated as a difference from the same line in a gas, and put on an absolute scale by the measured C 1s at 290.91 eV in CH₄ (as given in Huang, J. Chem. Theory Comput., 20, 7990, 2024), Ti 2p₃/₂ at 465.4 eV in TiCl₄ (as given in Kahk, Faraday Discuss., 236, 364, 2022) and O 1s at 539.9 eV in H₂O (as given in Huang, J. Chem. Theory Comput., 20, 7990, 2024). A shift uses no measured value. Bader charges are our DFT code's, in r²SCAN, without the hole. Atoms keep their numbers in the clean stack. A depth counts from the plane that divides two layers, which an interface's own atoms can lie on either side of. Added atoms follow the last. A change is an atom's binding energy with the defect, less its own in the clean stack. Places in Å count from the defect's centre, with z across the layers.", "mean_lines_of_the_clean_stack": [{"line": "Ti 2p", "layer": "electrode", "inner_atoms": 13, "of_which_a_hole_counts_in_the_mean": 1, "shift_eV": "the zero", "Ti 2p₃/₂ binding energy from the Fermi level, eV": {"r²SCAN": 455.13, "LAK": 455.0, "PBEsol": 455.57}, "standard_deviation_of_their_initial_state_shifts_in_PBEsol_eV": 0.04}, {"line": "Hf 4f", "layer": "amorphous HfO₂", "inner_atoms": 5, "of_which_a_hole_counts_in_the_mean": 0, "shift_eV": "the zero", "standard_deviation_of_their_initial_state_shifts_in_PBEsol_eV": 0.24}, {"line": "O 1s", "layer": "amorphous HfO₂", "inner_atoms": 14, "of_which_a_hole_counts_in_the_mean": 3, "shift_eV": "the zero", "O 1s binding energy from the Fermi level, eV": {"r²SCAN": 531.36, "LAK": 531.4, "PBEsol": 531.33}, "standard_deviation_of_their_initial_state_shifts_in_PBEsol_eV": 0.29, "part of the line that is screening by the other layers, in the continuum model, eV": -0.28}, {"line": "O 1s", "layer": "amorphous SiO₂", "inner_atoms": 12, "of_which_a_hole_counts_in_the_mean": 3, "shift_eV": {"r²SCAN": 1.3, "LAK": 1.36, "PBEsol": 1.25}, "O 1s binding energy from the Fermi level, eV": {"r²SCAN": 532.67, "LAK": 532.76, "PBEsol": 532.59}, "standard_deviation_of_their_initial_state_shifts_in_PBEsol_eV": 0.3, "part of the line that is screening by the other layers, in the continuum model, eV": -0.7}], "the_same_atoms_in_the_clean_stack": [{"atom": "Ti110", "place": "in the electrode's outer plane at interface 1", "bonds_angstrom": {"N105": 2.072, "O181": 2.083, "N80": 2.086, "N107": 2.104, "N120": 2.125, "N108": 2.156}, "bader_charge": 1.95, "Ti 2p shift, eV": {"r²SCAN": 0.35, "LAK": 0.38, "PBEsol": 0.28}, "parts_of_PBEsol's_shift_eV": {"initial_state": 0.32, "final_state": -0.04}, "Ti 2p₃/₂ binding energy from the Fermi level, eV": {"r²SCAN": 455.48, "LAK": 455.38, "PBEsol": 455.85}}, {"atom": "Hf132", "place": "3.6 Å into the amorphous HfO₂ from the electrode's outer plane at interface 1", "bonds_angstrom": {"O181": 1.949, "O158": 2.057, "O160": 2.108, "O183": 2.156, "O180": 2.186, "O232": 2.338}, "bader_charge": 2.69}, {"atom": "O180", "place": "4.3 Å into the amorphous HfO₂ from the electrode's outer plane at interface 1", "bonds_angstrom": {"Hf149": 2.07, "Hf195": 2.102, "Hf132": 2.186}, "bond_angles_degrees": [106, 115, 139], "bader_charge": -1.34, "O 1s shift, eV": {"r²SCAN": 0.06, "LAK": 0.08, "PBEsol": 0.06}, "parts_of_PBEsol's_shift_eV": {"initial_state": 0.06, "final_state": 0.0}, "O 1s binding energy from the Fermi level, eV": {"r²SCAN": 531.43, "LAK": 531.49, "PBEsol": 531.39}, "its_gain_of_electrons_with_the_hole_in_r²SCAN": 0.0}], "with_the_defect": [{"place": "2.1 Å into the amorphous HfO₂ from the electrode's outer plane at interface 1", "new_bonds_angstrom": {"Ti110–C312": 1.87, "Hf132–C312": 2.0, "Hf174–C312": 2.08, "Hf200–O202": 2.53}, "broken_bonds_angstrom": {"N111–Hf199": 2.93, "Hf133–O141": 3.1, "Hf149–O198": 2.85, "O183–Hf200": 3.07, "O192–Hf204": 2.95, "O203–Hf227": 3.16}, "atoms_with_a_hole": [{"atom": "C312", "which": "added", "place": "2.1 Å into the amorphous HfO₂ from the electrode's outer plane at interface 1", "bonds_angstrom": {"Ti110": 1.867, "Hf132": 1.995, "Hf174": 2.078}, "bond_angles_degrees": [100, 121, 138], "bader_charge": -1.63, "C 1s binding energy from the Fermi level, eV": {"r²SCAN": 280.63, "LAK": 280.52, "PBEsol": 281.01}, "its_gain_of_electrons_with_the_hole_in_r²SCAN": -0.02}, {"atom": "Ti110", "which": "bonded to the added C", "place": "in the electrode's outer plane at interface 1", "bonds_angstrom": {"C312": 1.867, "N105": 2.111, "N107": 2.146, "N120": 2.151, "N108": 2.167, "N80": 2.355}, "bader_charge": 1.88, "Ti 2p shift, eV": {"r²SCAN": 0.07, "LAK": 0.13, "PBEsol": -0.07}, "parts_of_PBEsol's_shift_eV": {"initial_state": -0.58, "final_state": 0.51}, "Ti 2p₃/₂ binding energy from the Fermi level, eV": {"r²SCAN": 455.2, "LAK": 455.13, "PBEsol": 455.51}, "change_eV": {"r²SCAN": -0.28, "LAK": -0.25, "PBEsol": -0.34}, "parts_of_PBEsol's_change_eV": {"initial_state": -0.89, "final_state": 0.55}}, {"atom": "Hf132", "which": "bonded to the added C", "place": "3.6 Å into the amorphous HfO₂ from the electrode's outer plane at interface 1", "bonds_angstrom": {"C312": 1.995, "O160": 2.11, "O158": 2.125, "O183": 2.193, "O232": 2.331, "O180": 2.363}, "bader_charge": 2.47, "Hf 4f binding energy from the Fermi level, less that of gaseous HfF₄ from the vacuum, eV": {"r²SCAN": -9.11, "LAK": -8.99}, "its_gain_of_electrons_with_the_hole_in_r²SCAN": 0.22}, {"atom": "O180", "which": "2.8 Å from the defect's centre", "place": "4.3 Å into the amorphous HfO₂ from the electrode's outer plane at interface 1", "bonds_angstrom": {"Hf149": 2.01, "Hf195": 2.073, "Hf132": 2.363}, "bond_angles_degrees": [104, 117, 135], "bader_charge": -1.32, "O 1s shift, eV": {"r²SCAN": -0.3, "LAK": -0.3, "PBEsol": -0.27}, "parts_of_PBEsol's_shift_eV": {"initial_state": -0.13, "final_state": -0.14}, "O 1s binding energy from the Fermi level, eV": {"r²SCAN": 531.06, "LAK": 531.1, "PBEsol": 531.06}, "its_gain_of_electrons_with_the_hole_in_r²SCAN": 0.0, "change_eV": {"r²SCAN": -0.36, "LAK": -0.38, "PBEsol": -0.32}, "parts_of_PBEsol's_change_eV": {"initial_state": -0.19, "final_state": -0.13}}], "near_atoms_angstrom": {"C312": [0.0, 0.0, 0.0], "Ti110": [0.09, 0.14, -1.86], "Hf132": [1.27, -0.19, 1.53], "Hf174": [-2.03, -0.39, 0.24], "O309": [-2.22, 1.78, 0.03], "O180": [0.2, 1.81, 2.19], "N108": [-2.03, -0.27, -2.02], "N107": [0.47, -1.95, -2.15], "O232": [2.6, -1.41, 0.06], "O214": [-1.73, -2.45, -0.06], "N105": [2.14, 0.58, -2.16], "N120": [-0.35, 2.23, -2.15], "O162": [-2.12, -0.46, 2.34], "O160": [1.31, -2.2, 2.16], "O219": [1.92, 2.76, -0.08], "Hf195": [-1.35, 2.96, 1.45], "Ti118": [-1.63, -2.4, -2.09]}, "PBEsol's initial-state changes of the near atoms' lines, with no hole, eV": {"Ti110 2p": -0.89, "Hf132 4f": -0.69, "Hf174 4f": -0.48, "O309 1s": -0.04, "O180 1s": -0.19, "N108 1s": -0.18, "N107 1s": -0.08, "O232 1s": -0.09, "O214 1s": -0.08, "N105 1s": -0.18, "N120 1s": -0.12, "O162 1s": -0.11, "O160 1s": -0.11, "O219 1s": 0.04, "Hf195 4f": -0.07, "Ti118 2p": 0.05}}], "agreement_of_the_functionals_on_the_changes": {"margin": 0.1, "all methods": {"on_each_atom's_sign": {"agree": 2, "disagree": 0}, "on_each_pair's_order": {"agree": 0, "disagree": 0, "too_close_to_tell": 1}}, "LAK against r²SCAN": {"on_each_atom's_sign": {"agree": 2, "disagree": 0}, "on_each_pair's_order": {"agree": 0, "disagree": 0, "too_close_to_tell": 1}, "mean_difference": 0.005, "mean_absolute_difference_as_percent_of_the_mean_size": 7.8, "mean_absolute_difference_in_changes_between_atoms_as_percent_of_their_mean_size": null}, "PBEsol against r²SCAN": {"on_each_atom's_sign": {"agree": 2, "disagree": 0}, "on_each_pair's_order": {"agree": 0, "disagree": 0, "too_close_to_tell": 1}, "mean_difference": -0.01, "mean_absolute_difference_as_percent_of_the_mean_size": 15.6, "mean_absolute_difference_in_changes_between_atoms_as_percent_of_their_mean_size": null}}, "median minutes for one hole on 32 CPUs, with each functional starting from the last one's orbitals": {"PBEsol": 24.1, "r²SCAN": 14.3, "LAK": 14.6}, "run_times": ["single points of the ground state in VASP, in PBEsol, then r²SCAN, then LAK, 2 runs (311 atoms): 2,113 to 2,135 s each on 32 vCPUs (AMD EPYC).", "single points with a core hole in VASP, in PBEsol, then r²SCAN, then LAK, 15 runs (311 atoms): 1,407 to 17,104 s each on 32 vCPUs (AMD EPYC, Intel Xeon)."]}